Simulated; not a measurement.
{"formula": "CuSnSbTe3", "space_group": "P2_1/m", "property": "orbital make-up of the electronic states", "method": {"name": "r²SCAN+rVV10, with Löwdin's projections of the states", "program": "our DFT code", "known_error": "In our tests on 61 crystals, our DFT code and VASP agreed within 0.05 eV on a centre and 1 point on a share nine times in ten, but another choice of orbitals often changes a share by 10 to 60% of itself, and typically moves a centre by 0.1 eV, or by 0.3 for an early metal's d and 0.7 for a metal's p."}, "notes": ["Our DFT code projects the states on free atoms' orbitals, made orthogonal by Löwdin's method, and our own script averages over energy, so counts and shares are approximate.", "A shell's centre is the mean energy of the middle 80% of its filled states, over all its element's atoms, and its marks are the means around their 10% and 90% points. Its count includes its share of the bonds, so a formally empty shell has one too.", "Energies are from the Fermi level, and states are counted down to −12 eV, or −17 for Sn 5s, Sn 5p, Sb 5s, Sb 5p, Te 5s and Te 5p. A shell may have gaps between its marks, so its centre is a mean and needn't be a level. Weight in a distant band can pull a mark far out, and the centre too.", "Densities of states are of both spins, and are converged to about 5%, except beside narrow peaks and in dips. Those at the Fermi level are averaged over about 0.1 eV, so beside a steep edge they take in its tail.", "The rest of the states lies in shells that aren't named, such as most elements' outer s, or in no orbital, as between the atoms. Most metals' empty p shells aren't projected on, so their neighbours' counts and shares take in part of that weight.", "These states are calculated without spin–orbit coupling, which would split Sb 5p, Sn 5p and Te 5p.", "The remaining notes are on the crystal's structure and ground state.", "r²SCAN+rVV10 puts Cu's and Ag's filled d levels too high, so such a compound's gap is typically 0.6 to 1.1 eV too narrow, and can close."], "structure": {"cell": {"a": 8.983, "b": 4.278, "c": 9.496, "beta": 104.01}, "sites": [["Cu", "2e", 0.0713, 0.25, 0.025], ["Sn", "2e", 0.1652, 0.25, 0.6825], ["Sb", "2e", 0.6585, 0.25, 0.6641], ["Te", "2e", 0.0917, 0.25, 0.3549], ["Te", "2e", 0.5693, 0.25, 0.3154], ["Te", "2e", 0.7703, 0.25, 0.9824]], "relaxed_in": "r²SCAN+rVV10", "starting_structure": "a calculated one from the Alexandria database"}, "values": {"filled_shells": {"Cu 3d": {"electrons_per_atom": 9.8, "centre_eV": -2.64, "lower_mark_eV": -3.9, "upper_mark_eV": -1.6}, "Sn 5s": {"electrons_per_atom": 1.9, "centre_eV": -6.63, "lower_mark_eV": -9.7, "upper_mark_eV": -1.7}, "Sn 5p": {"electrons_per_atom": 2.0, "centre_eV": null, "lower_mark_eV": null, "upper_mark_eV": -1.2}, "Sb 5s": {"electrons_per_atom": 1.9, "centre_eV": -9.32, "lower_mark_eV": -12.8, "upper_mark_eV": -2.5}, "Sb 5p": {"electrons_per_atom": 2.8, "centre_eV": null, "lower_mark_eV": null, "upper_mark_eV": -1.7}, "Te 5s": {"electrons_per_atom": 1.8, "centre_eV": -11.59, "lower_mark_eV": -12.8, "upper_mark_eV": -6.9}, "Te 5p": {"electrons_per_atom": 4.3, "centre_eV": -3.12, "lower_mark_eV": -6.2, "upper_mark_eV": -1.0}}, "states_at_the_fermi_level_per_eV_per_atom": 0.26, "mean_states_per_eV_per_atom_in_ranges_from_the_fermi_level": {"−1.5 to 0 eV": 0.48, "−0.3 to 0 eV": 0.18, "0 to 0.3 eV": 0.24, "0 to 1.5 eV": 0.39}, "shares_at_the_fermi_level_percent": {"Te 5p": 30, "Sn 5p": 24, "Sb 5p": 23, "Cu 3d": 13, "Te 5s": 4, "Sn 5s": 1, "Sb 5s": 1, "the rest": 4}, "states_at_the_fermi_level_per_eV_per_atom_of_its_element": {"Cu 3d": 0.2, "Sn 5s": 0.017, "Sn 5p": 0.36, "Sb 5s": 0.01, "Sb 5p": 0.36, "Te 5s": 0.022, "Te 5p": 0.16}}, "ground_state": {"method": "r²SCAN+rVV10", "program": "our DFT code", "energy_above_hull_meV_per_atom": 57, "magnetic_order": "none"}, "notes_on_the_results": {"notes": ["Part of Sn 5p lies far down, among the s bands, which pull its lower mark down to −10.8 eV, and can pull its centre too, which comes out at −3.93 eV, so neither is given as a value.", "Part of Sb 5p lies far down, among the s bands, which pull its lower mark down to −9.7 eV, and can pull its centre too, which comes out at −4.24 eV, so neither is given as a value.", "Within 1.5 eV of the Fermi level the density of states, per eV and atom and averaged over about 0.1 eV, is highest (0.81) at the lower end of that range. Within 1.5 eV of the Fermi level it is lowest (0.11) at −0.30 eV."]}, "run_times": {"this_property": ["Our DFT code, r²SCAN+rVV10 single point with density of states (12 atoms, 128 k-points, 840-point k-mesh for the density of states): 90 s on 16 vCPUs (Intel Xeon)."]}}